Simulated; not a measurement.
{"formula": "Ba2SnBiP", "space_group": "P2_1/m", "property": "plasma frequency and Fermi velocity", "method": {"name": "r²SCAN+rVV10", "program": "The DFT code and BoltzTraP2 26.3.1", "known_error": "In our tests on 28 metals, its plasma frequencies missed the measured ones by 13% in the median and were mostly too high, most of all in the magnets Fe and FeSn, at 1.7 and 2.6 times the measured."}, "notes": ["BoltzTraP2 interpolated the bands from 1121 irreducible k-points. The sums over the Fermi surface are at 300 K, without spin–orbit coupling. The plasma frequency is Drude's, unscreened. All electrons are taken to have one mean free path λ, which isn't calculated. Correlations that make electrons heavier are left out."], "caution": "Some of these results are doubtful; see the notes after them.", "structure": {"cell": {"a": 7.949, "b": 4.649, "c": 10.877, "beta": 108.56}, "sites": [["Ba", "2e", 0.2196, 0.25, 0.4769], ["Ba", "2e", 0.2292, 0.25, 0.886], ["Sn", "2e", 0.5053, 0.25, 0.3031], ["Bi", "2e", 0.7039, 0.25, 0.8427], ["P", "2e", 0.8277, 0.25, 0.3184]], "relaxed_in": "r²SCAN+rVV10", "starting_structure": "a calculated one from the Alexandria database"}, "values": {"plasma_frequency_eV": 0.46, "rms_fermi_velocity_1e5_m_per_s": 2.53, "resistivity_times_mean_free_path_1e-16_ohm_m2": 703, "lowest_plasma_frequency_eV": 0.29, "highest_plasma_frequency_eV": 0.63, "resistivity_times_mean_free_path_along_best_axis_1e-16_ohm_m2": 417, "resistivity_times_mean_free_path_along_worst_axis_1e-16_ohm_m2": null}, "ground_state": {"method": "r²SCAN+rVV10", "program": "dft", "energy_above_hull_meV_per_atom": 34, "magnetic_order": "none"}, "notes_on_the_results": {"notes": ["The plasma frequency is 0.63 eV along b, 0.39 at 8° from the normal to the bc plane and 0.29 at 8° from c, with a root mean square of 0.46. On their own k-mesh, these sums have 0.047 states per eV and atom at the Fermi level.", "The resistivity times λ is 417 × 10⁻¹⁶ Ω m² along b, 797 at 7° from the normal to the bc plane and 1600 at 7° from c, with a harmonic mean of 703. A product of over 999 isn't given as a value, since it is only rough, and the k-mesh's noise can make it far too low.", "In this method it has few carriers, whose number rests on a slight overlap of the bands, so these figures are only rough.", "The remaining notes are on the crystal's structure and ground state.", "The ground state's bands, in r²SCAN+rVV10, touch or overlap only slightly, and that functional can close a real gap."]}, "run_times": {"this_property": ["r²SCAN+rVV10 single point with band energies, 7 runs (10 atoms, 120 k-points): from 12 s (bands at 63 k-points) to 55 s (bands at 1,121 k-points) on 16 vCPUs (AMD EPYC), summing to 3.3 min.", "BoltzTraP2, band interpolation and Boltzmann transport, 4 runs (10 atoms, 4 bands): from 2 s (63 irreducible k-points) to 6 s (1,121 irreducible k-points) on 4 vCPUs, summing to 13 s.", "Together these used 53 vCPU-minutes."]}}